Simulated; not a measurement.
{"formula": "Hf2Sb3Te", "space_group": "Cm", "property": "Bader charges", "method": {"name": "r²SCAN+rVV10, with Bader's analysis of the density", "program": "our DFT code", "known_error": "In our tests on over 100 crystals, our DFT code's and VASP's mean charges of an element differed by 0.01 e in the median, and by about 0.3 e at most, in perchlorates, where our DFT code's match a calculation with all the electrons."}, "notes": ["Sites are numbered by element in the order of the structure's list, and are given only where an element's atoms differ by 0.05 e or more.", "A Bader charge is not an oxidation state: in a salt it's usually smaller, and in an alloy it also counts how the atoms share the space.", "Our own script averages the atoms' charges, and gives any maximum of the density on a bond between two like atoms of a non-metal or metalloid to those atoms.", "Electrons between the atoms, as in an electride, count as an atom's unless the density has a maximum there.", "The values leave out spin–orbit coupling."], "structure": {"cell": {"a": 10.51, "b": 3.701, "c": 8.657, "beta": 118.96}, "sites": [["Hf", "2a", 0, 0, 0], ["Hf", "2a", 0.3092, 0, 0.3769], ["Sb", "2a", 0.0067, 0, 0.6582], ["Sb", "2a", 0.3009, 0, 0.7193], ["Sb", "2a", 0.7474, 0, 0.0729], ["Te", "2a", 0.5616, 0, 0.2995]], "relaxed_in": "r²SCAN+rVV10", "starting_structure": "a calculated one from the Materials Project"}, "values": {"mean_charges_e": {"Hf": 1.48, "Sb": -0.67, "Te": -0.96}, "charges_of_unlike_sites_e": {"Sb1": -0.53, "Sb2": -0.51, "Sb3": -0.96}, "mean_basin_volumes_Å3": {"Hf": 15.3, "Sb": 28.8, "Te": 30.1}}, "ground_state": {"method": "r²SCAN+rVV10", "program": "our DFT code", "energy_above_hull_meV_per_atom": 26, "magnetic_order": "none"}, "run_times": {"this_property": ["Our DFT code, r²SCAN+rVV10 single point with Bader charges (6 atoms, 640 k-points): 24 s on 16 vCPUs (AMD EPYC)."]}}